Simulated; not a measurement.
{"formula": "Tb3Au3Ga8", "space_group": "Immm", "property": "Bader charges", "method": {"name": "r²SCAN, with Bader's analysis of the density", "program": "our DFT code", "known_error": "In our tests on ten compounds of lanthanides with 4f in the core, our DFT code's charge on the lanthanide was 0.03 to 0.08 e higher than VASP's, and no other element's differed by more."}, "notes": ["Sites are numbered by element in the order of the structure's list, and are given only where an element's atoms differ by 0.05 e or more.", "A Bader charge is not an oxidation state: in a salt it's usually smaller, and in an alloy it also counts how the atoms share the space.", "Our own script averages the atoms' charges, and gives any maximum of the density on a bond between two like atoms of a non-metal or metalloid to those atoms.", "Electrons between the atoms, as in an electride, count as an atom's unless the density has a maximum there.", "The values leave out spin–orbit coupling.", "The remaining notes are on the crystal's structure and ground state.", "Tb is calculated as trivalent, with its 4f electrons held in the core, so their moment and levels are left out. Its PAW file is pslibrary's, regenerated with an added f projector that was set by agreement with VASP.", "The ground state's values with spin–orbit coupling are our DFT code's without it, plus the changes that VASP finds in r²SCAN, since our DFT code can't add it with our PAW files that hold 4f electrons in the core."], "structure": {"cell": {"a": 4.299, "b": 9.574, "c": 12.704}, "sites": [["Tb", "2a", 0, 0, 0], ["Tb", "4i", 0, 0, 0.3076], ["Au", "2d", 0.5, 0, 0.5], ["Au", "4h", 0, 0.2093, 0.5], ["Ga", "8l", 0, 0.2797, 0.1409], ["Ga", "8l", 0, 0.3711, 0.3372]], "relaxed_in": "r²SCAN", "starting_structure": "a calculated one from the Materials Project"}, "values": {"mean_charges_e": {"Tb": 1.54, "Au": -0.88, "Ga": -0.25}, "charges_of_unlike_sites_e": {"Au1": -0.76, "Au2": -0.94, "Ga1": -0.13, "Ga2": -0.37}, "mean_basin_volumes_Å3": {"Tb": 17.6, "Au": 22.2, "Ga": 17.8}}, "ground_state": {"method": "r²SCAN", "program": "our DFT code", "energy_above_hull_meV_per_atom": 39, "magnetic_order_without_4f_moments": "none"}, "run_times": {"this_property": ["Our DFT code, r²SCAN single point with Bader charges (14 atoms, 400 k-points): 23 s on 16 vCPUs (AMD EPYC)."]}}